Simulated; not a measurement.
{"formula": "Hf3FeRu4", "space_group": "P4/mmm", "property": "optical response and colour of a metal", "method": {"name": "r²SCAN", "program": "dft", "known_error": "In our tests on 21 metals, its reflectance near 633 nm missed the measured one by 4 percentage points in the median, but by 19 to 28 in copper, TiN and AuAl₂, and in an earlier test by 38 in VN."}, "notes": ["The spectrum is that of independent particles, without local fields or spin–orbit coupling. The free electrons' damping isn't calculated, but taken as 0.1 eV. The transitions between bands are smeared by 0.1 eV, and their lifetimes, which would smooth peaks and dips, are left out.", "A reflectance is a flat surface's at normal incidence, and the colour is that of its mirror reflection in daylight. They and ε are means over polarisations. The film is free-standing and has that mean ε, and the sunlight is AM1.5G. The sphere is far smaller than the wavelength, and a value for a range is a mean over photon energy. The dip is the lowest clear local minimum from 390 to 750 nm, and its place is only rough.", "These are the figures of the magnetic order that is given, and can change much with that order. The plasma energy and colour can be far off if the moments are false.", "The lowest plasmon is taken as the first energy at which ε₁ rises through zero with an ε₂ under 2, or under 5 if that zero is sharp. The strongest peak of energy loss can lie far higher. Over 8 eV ε₁ often grazes zero, so the plasmon can be many eV wide, and another zero could have counted. Its energy hasn't been tested against measurement.", "The remaining notes are on the crystal's structure and ground state.", "r²SCAN puts the magnetic metals Cr, Fe and Co too low in energy beside many of their compounds, so one that has been made can seem unstable, most of all where that element is among its competing phases.", "r²SCAN can give a metal moments that are too large, or that the real one lacks, and can choose the wrong order."], "caution": "The crystal's structure or ground state is in some doubt; see the notes after the results.", "values": {"unscreened_plasma_energy_of_free_electrons_eV": 4.43, "least_unscreened_plasma_energy_over_polarisations_eV": 4.2, "polarisation_of_plasmon_and_onset": "none, as they are those of the mean ε", "lowest_plasmon_eV": 15.32, "interband_onset_eV": null, "reflectance_percent": {"450 nm": 50, "550 nm": 54, "633 nm": 55, "650 nm": 55}, "permittivity_at_633_nm": {"ε1": 9.4, "ε2": 27}, "dip_in_reflectance": {"wavelength_nm": 440, "reflectance_percent": 50}, "interband_ε2": {"0.5 eV": 22, "0.75 eV": 19, "1 eV": 15, "1.25 eV": 21, "1.5 eV": 23, "2 eV": 26, "3 eV": 21, "5 eV": 12}, "colour_CIELAB": {"L*": 78, "a*": 0, "b*": 3, "C*": 3}, "sunlight_absorbed_by_an_opaque_piece_percent": 46, "daylight_through_a_10_nm_film_percent": 17, "width_of_hyperbolic_range_eV": 0.0, "absorption_of_a_small_sphere_in_water_um2_per_um3": {"400 to 700 nm": 9.7, "700 to 1350 nm": 4.1}, "mean_interband_ε2_from_800_to_2500_nm": 20}, "structure": {"cell": {"a": 3.193, "c": 12.546}, "sites": [["Hf", "1a", 0, 0, 0], ["Hf", "2g", 0, 0, 0.2612], ["Fe", "1b", 0, 0, 0.5], ["Ru", "2h", 0.5, 0.5, 0.1286], ["Ru", "2h", 0.5, 0.5, 0.3861]], "relaxed_in": "r²SCAN", "starting_structure": "a calculated one from the Alexandria database"}, "ground_state": {"method": "r²SCAN", "program": "dft", "energy_above_hull_meV_per_atom": 36, "magnetic_order": "ferromagnetic", "kind_of_order_is_decided_in_this_method": false}, "notes_on_the_results": {"notes": ["The free electrons' plasma energy is 4.43 eV (4.5 across c and 4.2 along c). The mean ε₁ first rises through zero at 0.88 eV, but with an ε₂ of 20 that is too damped to count as a plasmon. The lowest zero that is sharp, or has little loss, is the plasmon at 15.32 eV.", "Up to 8 eV, the mean ε₂ of the transitions between bands has a local peak of 28 at 1.9 eV. It is already over 1 at 0.3 eV, the lowest energy that is looked at, so no onset is given. A clear window, in which it stays under 1 just above the plasmon, is looked for only where the plasmon lies under 5 eV.", "At 633 nm, depending on the polarisation, it reflects 54% across c and 57% along c, a contrast of 4 points by the unrounded values.", "The absorption of a small sphere of it in water has no strong, clear peak between 0.5 and 5 eV, but rises to 45 μm² per μm³ by 5 eV. The sphere's plasmon needs ε₁ near −3.5 and a small ε₂.", "From 0.86 eV to 0.94 eV, ε₁ is negative for one polarisation and positive for another. But to count as hyperbolic it has to be larger in size than ε₂ in both, and no such range is 0.05 eV wide. Within that stretch it comes nearest at 0.89 eV, where ε is 2.2 + 18i across c and −2.7 + 23i along c.", "The remaining notes are on the crystal's structure and ground state.", "The magnetic order is undecided, since the lowest states are too close to rank with confidence."]}, "run_times": {"this_property": ["r²SCAN single point with independent-particle optics (8 atoms, 676 k-points, 338-point k-mesh for the optics, 161 bands, k·p interpolation between the k-points, spin-polarised): 5.2 min on 4 vCPUs (AMD EPYC)."]}}